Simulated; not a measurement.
{"formula": "Ga7AlAs8", "space_group": "F-43m", "property": "a dopant's or impurity's charge states, levels and formation energy", "of": {"defect": "Cr on Ga's site", "site": ["Ga", "4a", 0, 0, 0]}, "series": ["Guests on Ga's site in Ga7AlAs8 (F-43m)", "Cr on Ga's site in different crystals"], "results": {"r²SCAN": {"method": {"name": "r²SCAN supercell at one k-point, searched from several starting structures in PBEsol, corrected for its size, and set against HSE06's band edges, with the energies of the states that are stable or nearly so from a larger supercell of 128 atoms at four k-points", "program": "VASP 6.6.1 for the supercells and the alignment of the band edges, and our DFT code for the host's permittivities, gap in HSE06 and competing phases, with our own scripts for the search, the relaxations and the size correction", "known_error": "As it's run here, against 45 measured levels of 3d metals on a site (19 in Si or Ge), this method was 0.21 eV off on average, or 17% of the gap (101% at worst), and mostly too high, where guessing mid-gap is 24% off. Any that it didn't find in the gap (8) count as at its edge. That missed our pass mark, since it often mistook the change from one guest to another. As it's run here, 30 levels of 3d metals were 0.19 eV from measured ones on average, or 22% of their mean depth, and mostly too high. Any that it didn't find in the gap (1) count as at its edge. The tests of the method as it's run here weren't blind: the calculation, and our rules for which values count, were refined after results on those cases had been seen, though nothing was fitted to them. With earlier builds and no larger supercell, a blind test passed our mark on 28 levels of Ti to Cu, nearly all in tetrahedral semiconductors, whose depths were 0.18 eV from measured ones on average (21% of the mean depth), though both in gaps of over 3.5 eV were 0.8 eV too high. Formation energies were checked only for 8 interstitial 3d metals in Si, and were 0.43 eV (16%) from measured ones on average, and mostly too low.", "formation_energies": "They are VASP's, all raised by 0.02 eV, which is our DFT code's difference from it on single points at a charge of 0, each with its own elements. That is because VASP's PAW files here are lighter."}, "values": {"host_band_gap_in_HSE06_eV": 1.48, "stable_charges": [1, 0, -1], "transition_levels": [{"charges": "+1/0", "above_valence_band_eV": 0.34, "below_conduction_band_eV": 1.15}, {"charges": "0/-1", "above_valence_band_eV": 0.88, "below_conduction_band_eV": 0.6}], "formation_energy_with_fermi_level_at_valence_band_top_eV": {"+1": 1.1, "0": 1.43, "-1": 2.31, "-2": 3.85}, "formation_energy_with_fermi_level_in_mid_gap_eV": 1.43, "growth_for_these_energies": {"favours_the_defect": "most", "chemical_potentials_from_elements_at_0_K_eV": {"Cr": -0.75, "Ga": -0.86}, "in_equilibrium_with": ["solid CrAs from the Materials Project", "solid GaAs from the Materials Project"]}, "unpaired_electrons": {"+1": 2, "0": 3, "-1": 4}, "capture_of_a_carrier": {"check_of_the_relaxation_energy": {"method": "r²SCAN in VASP, on its own structures, corrected for each cell's size", "in_the_first_supercell_at_one_k_point_eV": 0.09, "in_128_atoms_with_four_k_points_eV": 0.09}, "charge_before": -1, "captures": "hole", "zero_phonon_line_eV": 0.88, "relaxation_energy_eV": 0.09, "mean_phonon_energy_meV": null, "huang_rhys_factor": null, "classical_barrier_to_nonradiative_capture_eV": null, "emission_peak_if_radiative_eV": 0.79}}, "bader_charges": {"method": "Bader's partition of r²SCAN's density in our DFT code, on VASP's structures and spins, in units of e. They are usually much smaller than formal charges.", "by_the_cell's_charge": {"+1": {"guest": 1.03, "atom_that_it_replaces": 0.77, "nearest_neighbours": [{"element": "As", "count": 4, "mean_charge": -0.79, "in_the_perfect_crystal": -0.77}]}, "0": {"guest": 1.0, "atom_that_it_replaces": 0.77, "nearest_neighbours": [{"element": "As", "count": 4, "mean_charge": -0.83, "in_the_perfect_crystal": -0.77}]}, "−1": {"guest": 0.93, "atom_that_it_replaces": 0.77, "nearest_neighbours": [{"element": "As", "count": 4, "mean_charge": -0.87, "in_the_perfect_crystal": -0.77}]}}}, "second_code": {"method": "Our DFT code repeated the stable states in r²SCAN as single points on VASP's structures and spins, with its own PAW files and its own energies of the elements. It then searched each for a lower electronic state, with the spin free and the atoms held. The structures, the band edges, any change in a larger supercell and any hydrogen-like estimate are taken from the first calculation, so those aren't checked.", "levels_above_valence_band": {"(+1/0)": {"VASP_eV": 0.34, "dft_eV": 0.35, "difference_as_percent_of_the_gap": 1.1}, "(0/−1)": {"VASP_eV": 0.88, "dft_eV": 0.89, "difference_as_percent_of_the_gap": 0.8}}, "formation_energy_from_the_elements_in_mid_gap": {"VASP_eV": 1.52, "dft_eV": 1.55, "difference_as_percent": 1.4}, "search_by_charge": {"+1": "It found no state more than 0.05 eV lower.", "0": "It found no state more than 0.05 eV lower.", "−1": "It found no state more than 0.05 eV lower."}}}, "HSE06": {"method": {"name": "HSE06 supercell at one k-point, with the atoms relaxed from where r²SCAN left them after a search in PBEsol, and corrected for its size, with r²SCAN's changes of energy in a larger supercell of 128 atoms at four k-points", "program": "Our DFT code, after the semilocal runs in VASP 6.6.1, with our own scripts for the search, the relaxations and the size correction", "known_error": "As it's run here, against 45 measured levels of 3d metals on a site (19 in Si or Ge), this method was 0.18 eV off on average, or 16% of the gap (101% at worst), where guessing mid-gap is 24% off. Any that it didn't find in the gap (7) count as at its edge. That missed our pass mark, since it often mistook the change from one guest to another. As it's run here, 30 levels of 3d metals were 0.18 eV from measured ones on average, or 21% of their mean depth. Any that it didn't find in the gap (5) count as at its edge. The tests of the method as it's run here weren't blind: the calculation, and our rules for which values count, were refined after results on those cases had been seen, though nothing was fitted to them."}, "values": {"host_band_gap_eV": 1.48, "stable_charges": [1, 0, -1], "transition_levels": [{"charges": "+1/0", "above_valence_band_eV": 0.16, "below_conduction_band_eV": 1.32}, {"charges": "0/-1", "above_valence_band_eV": 0.67, "below_conduction_band_eV": 0.82}], "capture_of_a_carrier": {"check_of_the_relaxation_energy": {"method": "r²SCAN in VASP, on its own structures, corrected for each cell's size", "in_the_first_supercell_at_one_k_point_eV": 0.12, "in_128_atoms_with_four_k_points_eV": 0.13}, "charge_before": 0, "captures": "electron", "zero_phonon_line_eV": 0.82, "relaxation_energy_eV": 0.12, "mean_phonon_energy_meV": 24, "huang_rhys_factor": 5.1, "classical_barrier_to_nonradiative_capture_eV": 0.97, "emission_peak_if_radiative_eV": 0.69, "emission_width_at_300_K_eV": 0.2}}}, "DD-RSH-CAM": {"method": {"name": "DD-RSH-CAM supercell at one k-point, with the atoms relaxed from where r²SCAN left them after a search in PBEsol, and corrected for its size, with r²SCAN's changes of energy in a larger supercell of 128 atoms at four k-points", "program": "Our DFT code, after the semilocal runs in VASP 6.6.1, with our own scripts for the search, the relaxations and the size correction", "known_error": "As it's run here, against 42 measured levels of 3d metals on a site (19 in Si or Ge), this method was 0.23 eV off on average, or 19% of the gap (89% at worst), where guessing mid-gap is 24% off. Any that it didn't find in the gap (7) count as at its edge. That missed our pass mark, since it often mistook the change from one guest to another. It gave no value for 3 more. As it's run here, 27 levels of 3d metals were 0.44 eV from measured ones on average, or 51% of their mean depth. We count that as a miss. Any that it didn't find in the gap (7) count as at its edge. It gave no value for 3 more, which may be the harder ones. The tests of the method as it's run here weren't blind: the calculation, and our rules for which values count, were refined after results on those cases had been seen, though nothing was fitted to them."}, "values": {"host_band_gap_eV": 1.71, "stable_charges": null, "transition_levels": [{"charges": "+1/0", "above_valence_band_eV": null, "below_conduction_band_eV": null}, {"charges": "0/-1", "above_valence_band_eV": 0.46, "below_conduction_band_eV": 1.25}], "capture_of_a_carrier": {"check_of_the_relaxation_energy": {"method": "r²SCAN in VASP, on its own structures, corrected for each cell's size", "in_the_first_supercell_at_one_k_point_eV": 0.12, "in_128_atoms_with_four_k_points_eV": 0.13}, "charge_before": 0, "captures": "electron", "zero_phonon_line_eV": 1.25, "relaxation_energy_eV": 0.13, "mean_phonon_energy_meV": 25, "huang_rhys_factor": 5.4, "classical_barrier_to_nonradiative_capture_eV": 2.32, "emission_peak_if_radiative_eV": 1.11, "emission_width_at_300_K_eV": 0.2}}}}, "formation_energy_from_the_elements_in_mid_gap": {"about": "The guest comes from its element at 0 K, and any atom that it replaces returns to its own, so no compound limits their chemical potentials. The Fermi level is in the middle of HSE06's gap, and each method has its own lowest charge there. The elements have r²SCAN's structures and magnetic orders in each method, but for weak moments and moves worth under 0.05 eV, and any change that r²SCAN found in a larger supercell is added in each. Unless it's noted otherwise, the r²SCAN and rev-vdW-DF2 values are VASP's, shifted by our DFT code's difference from it on single points in r²SCAN. The HSE06 value comes from the same code and supercells as its levels, with no dispersion forces. The rev-vdW-DF2 value comes from single points in VASP on r²SCAN's structures and spins, at each charge within 0.5 eV of the lowest in r²SCAN. HSE06's and rev-vdW-DF2's formation energies haven't been checked against measurements. The charge in mid-gap is 0 in r²SCAN, −1 in HSE06, 0 in rev-vdW-DF2. HSE06's value rests on elemental Cr, and a hybrid is poorly suited to a magnetic metal.", "r²SCAN": {"program": "VASP, shifted towards our DFT code", "charge": 0, "energy_eV": 1.55}, "HSE06": {"program": "our DFT code", "charge": -1, "energy_eV": 1.5, "by_charge_with_fermi_level_at_valence_band_top_eV": {"+1": 1.41, "0": 1.57, "−1": 2.24}}, "rev-vdW-DF2": {"program": "VASP, shifted towards our DFT code", "charge": 0, "energy_eV": 1.77}, "agreement": {"on_the_sign": "they agree", "spread_eV": 0.27, "spread_as_percent_of_the_mean_size": 17}}, "explaining_quantities": {"about": "These are for the first supercell, and the charges that came out stable, except those whose energy is only an estimate. Each functional relaxes from the last one's structure, and stops once it's predicted to gain under 8 meV more (16 in r²SCAN, after its first step), so distances may be a few hundredths of an Å off its own minimum, or still the last one's. One k-point can split bonds that should be equal, by as much as 6% for a soft centre in a narrow gap, and so a splitting of that size doesn't show a real distortion. A guest's move off its site may be false too. Orbitals are Kohn–Sham ones at the supercell's one k-point, which misses the band edges, and count from that functional's own valence-band top with no correction for the cell's charge, so they aren't transition levels. The nearest atoms needn't all be bonded.", "host_band_edges_on_r²SCAN's_structure_with_the_mean_potentials_aligned": {"r²SCAN": {"valence_band_top_eV": 0.0, "conduction_band_bottom_eV": 1.06}, "HSE06": {"valence_band_top_eV": -0.17, "conduction_band_bottom_eV": 1.31}}, "host_static_permittivity_in_r²SCAN_principal_values": [13.1, 13.1, 13.1], "r²SCAN": {"moments_and_shares": "within VASP's atomic spheres", "nearest_atoms_of_the_replaced_atom_Å": {"As": [2.45, 2.46, 2.46, 2.46]}, "by_charge": {"+1": {"nearest_atoms_Å": {"As": [2.41, 2.43, 2.43, 2.44]}, "guest_off_its_site_Å": 0.03, "largest_move_of_a_host_atom_Å": 0.05, "the_cell's_moment_μB": 2, "moment_on_the_guest_μB": 2.62, "highest_filled_orbital": {"eV": -0.29, "percent_on_the_guest": 3}, "lowest_empty_orbital": {"eV": 0.23, "percent_on_the_guest": 57}}, "0": {"nearest_atoms_Å": {"As": [2.45, 2.45, 2.45, 2.47]}, "guest_off_its_site_Å": 0.02, "largest_move_of_a_host_atom_Å": 0.05, "the_cell's_moment_μB": 3, "moment_on_the_guest_μB": 2.97, "highest_filled_orbital": {"eV": 0.03, "percent_on_the_guest": 54}, "lowest_empty_orbital": {"eV": 0.77, "percent_on_the_guest": 52}}, "-1": {"nearest_atoms_Å": {"As": [2.46, 2.47, 2.48, 2.48]}, "guest_off_its_site_Å": 0.01, "largest_move_of_a_host_atom_Å": 0.07, "the_cell's_moment_μB": 4, "moment_on_the_guest_μB": 3.25, "highest_filled_orbital": {"eV": 0.72, "percent_on_the_guest": 53}, "lowest_empty_orbital": {"eV": 1.08, "percent_on_the_guest": 60}}}}, "HSE06": {"moments_and_shares": "Hirshfeld's and Voronoi's, in our DFT code", "nearest_atoms_of_the_replaced_atom_Å": {"As": [2.45, 2.46, 2.46, 2.46]}, "by_charge": {"+1": {"nearest_atoms_Å": {"As": [2.44, 2.45, 2.45, 2.45]}, "guest_off_its_site_Å": 0.08, "largest_move_of_a_host_atom_Å": 0.09, "the_cell's_moment_μB": 2, "moment_on_the_guest_μB": 3.12, "highest_filled_orbital": {"eV": -0.31, "percent_on_the_guest": 2}, "lowest_empty_orbital": {"eV": 0.66, "percent_on_the_guest": 44}}, "0": {"nearest_atoms_Å": {"As": [2.46, 2.46, 2.46, 2.48]}, "guest_off_its_site_Å": 0.04, "largest_move_of_a_host_atom_Å": 0.06, "the_cell's_moment_μB": 3, "moment_on_the_guest_μB": 3.37, "highest_filled_orbital": {"eV": -0.27, "percent_on_the_guest": 2}, "lowest_empty_orbital": {"eV": 1.09, "percent_on_the_guest": 41}}, "-1": {"nearest_atoms_Å": {"As": [2.47, 2.48, 2.49, 2.51]}, "guest_off_its_site_Å": 0.04, "largest_move_of_a_host_atom_Å": 0.08, "the_cell's_moment_μB": 4, "moment_on_the_guest_μB": 3.67, "highest_filled_orbital": {"eV": 0.36, "percent_on_the_guest": 26}, "lowest_empty_orbital": {"eV": 1.72, "percent_on_the_guest": 51}}}}, "DD-RSH-CAM": {"moments_and_shares": "Hirshfeld's and Voronoi's, in our DFT code", "nearest_atoms_of_the_replaced_atom_Å": {"As": [2.46, 2.46, 2.46, 2.46]}, "by_charge": {"+1": {"is_settled": false, "nearest_atoms_Å": {"As": [2.48, 2.51, 2.51, 2.51]}, "guest_off_its_site_Å": 0.11, "largest_move_of_a_host_atom_Å": 0.09, "the_cell's_moment_μB": 2, "moment_on_the_guest_μB": 3.48, "highest_filled_orbital": {"eV": -0.27, "percent_on_the_guest": 1}, "lowest_empty_orbital": {"eV": 0.56, "percent_on_the_guest": 15}}, "0": {"is_settled": false, "nearest_atoms_Å": {"As": [2.47, 2.47, 2.48, 2.5]}, "guest_off_its_site_Å": 0.04, "largest_move_of_a_host_atom_Å": 0.09, "the_cell's_moment_μB": 3, "moment_on_the_guest_μB": 3.53, "highest_filled_orbital": {"eV": -0.25, "percent_on_the_guest": 2}, "lowest_empty_orbital": {"eV": 1.12, "percent_on_the_guest": 38}}, "-1": {"is_settled": false, "nearest_atoms_Å": {"As": [2.49, 2.5, 2.52, 2.53]}, "guest_off_its_site_Å": 0.04, "largest_move_of_a_host_atom_Å": 0.1, "the_cell's_moment_μB": 4, "moment_on_the_guest_μB": 3.74, "highest_filled_orbital": {"eV": 0.18, "percent_on_the_guest": 14}, "lowest_empty_orbital": {"eV": 2.15, "percent_on_the_guest": 28}}}}}, "structure": {"host": {"relaxed_in": "r²SCAN", "relaxed_by": "our DFT code", "cell": {"a": 11.34}, "sites": [["Ga", "4a", 0, 0, 0], ["Ga", "24g", 0.0002, 0.25, 0.25], ["Al", "4b", 0.5, 0.5, 0.5], ["As", "16e", 0.3751, 0.3751, 0.3751], ["As", "16e", 0.875, 0.875, 0.875]], "starting_structure": "an ordered model of a disordered alloy, made by putting other elements into a structure from the Materials Project or the Crystallography Open Database and relaxing it with the learned potential PET-OMat"}, "defect_in_r²SCAN": {"supercell_vectors_Å": [[0.0, 11.34, 0.0], [-11.34, 0.0, 0.0], [0.0, 0.0, 11.34]], "the_16_nearest_atoms_from_the_guest_by_charge_Å": {"+1": [["As", 1.38, 1.38, -1.42], ["As", -1.41, 1.42, 1.37], ["As", 1.42, -1.41, 1.37], ["As", -1.39, -1.39, -1.44], ["Ga", -2.85, -0.02, 2.81], ["Ga", 0.03, 2.84, 2.82], ["Ga", -0.02, -2.85, 2.81], ["Ga", 2.84, 0.03, 2.82], ["Ga", 2.83, 2.83, -0.01], ["Ga", -2.84, -2.84, -0.02], ["Ga", -2.86, 2.84, -0.07], ["Ga", 2.84, -2.86, -0.07], ["Ga", -0.03, 2.83, -2.87], ["Ga", 2.83, -0.03, -2.87], ["Ga", -2.85, 0.02, -2.88], ["Ga", 0.02, -2.85, -2.88]], "0": [["As", -1.43, -1.44, -1.37], ["As", -1.44, 1.36, 1.44], ["As", 1.37, -1.44, 1.44], ["As", 1.43, 1.42, -1.43], ["Ga", -2.84, 2.81, 0.0], ["Ga", -2.84, 0.0, -2.82], ["Ga", 0.0, 2.81, 2.84], ["Ga", 2.82, -2.84, 0.0], ["Ga", 2.82, 0.0, 2.84], ["Ga", 0.0, -2.84, -2.82], ["Ga", 2.84, 2.84, -0.01], ["Ga", 0.01, 2.84, -2.84], ["Ga", 2.84, 0.01, -2.84], ["Ga", -2.86, -2.86, 0.02], ["Ga", -2.86, -0.02, 2.86], ["Ga", -0.01, -2.86, 2.86]], "-1": [["As", 1.4, -1.41, 1.45], ["As", -1.37, 1.41, 1.49], ["As", -1.39, -1.47, -1.44], ["As", 1.45, 1.43, -1.42], ["Ga", -2.79, 2.8, 0.02], ["Ga", 2.81, -2.82, 0.01], ["Ga", -2.81, -0.03, -2.83], ["Ga", -2.82, -2.84, -0.03], ["Ga", 0.04, 2.83, -2.83], ["Ga", -2.82, 0.01, 2.85], ["Ga", 2.84, 0.02, -2.83], ["Ga", 2.84, 2.83, -0.02], ["Ga", 2.83, -0.01, 2.85], ["Ga", 0.02, -2.85, 2.85], ["Ga", -0.01, -2.86, -2.85], ["Ga", 0.01, 2.85, 2.87]]}}}, "notes": {"on all the methods": ["Charges from +3 to −3 were calculated, in a supercell of 64 atoms whose images lie 11.3 Å apart. There, at one mean-value k-point, away from Γ, VASP relaxed 100 defect structures with PBEsol, and then, with r²SCAN, the best at each charge that the defect held. A relaxation stops, often at its first step in the second functional, once it is predicted to gain under 4 meV more in the first or 8 meV in the second (16 after its first step), and that gain is counted. One that runs out of steps may have up to 50 meV left. The size correction (after Kumagai and Oba) uses a static permittivity of 13.1. Of the structures in PBEsol, 16 began from random distortions on the reported site, at charges of +1, 0, −1 and −2. Where PBEsol left other forms near the best there, the lowest few were relaxed in r²SCAN too. That stage found no clearly lower state that is counted. Each of two sites of Ga had its own search through the charges. The numbers here are for the site Ga1, on which the defect costs least in r²SCAN, to within 0.05 eV, at a charge of 0.", "The levels on the other site are only for information, and are from r²SCAN's energies in the first supercell, counted from HSE06's valence-band top. On Ga2 it costs as much in mid-gap, and has (+1/0) at 0.16 eV; (0/−1) at 0.98 eV.", "Only the nearest neighbours are listed, so longer bonds may be left out.", "An element's sites are numbered in the order in which the structure lists them.", "Every value leaves out spin–orbit coupling, which in r²SCAN narrows the host's gap by 0.10 eV (10%).", "The host was relaxed with its symmetry kept. On a coarser k-mesh that both codes took, VASP's gap with the supercell's PAW files differs from our DFT code's in HSE06 by −0.015 eV (−1.0%), and in DD-RSH-CAM by −0.066 eV (−3.8%). The conduction-band bottom is set by our DFT code's gap, so depths below it from VASP's cells would change by as much against VASP's own.", "DD-RSH-CAM's share of exact exchange comes from the electronic permittivity in r²SCAN, and wasn't made self-consistent. Fitted to the screening in the random-phase approximation on r²SCAN's bands, its inverse range is 1.20 Å⁻¹.", "The search can still miss a lower structure. In 91 settled defects of a random sample, twelve further random starting structures at each charge that they held lowered the least energy at some Fermi level by over 0.1 eV in 11, in r²SCAN's first supercell. The median of those falls was 0.4 eV (17% of the gap), and the largest 1.9 eV. Counting unstable charges too, 27 of 424 states fell by over 0.1 eV. This record's values include no such further random structures.", "To scale any error here, 0.1 eV is 6.7% of this crystal's gap in HSE06. The tests and other runs of ours that the methods' notes cite mostly used earlier builds of the programs."], "on r²SCAN": ["Aligned by the mean electrostatic potential, HSE06's valence-band top lies 0.17 eV below r²SCAN's, and its conduction-band bottom 0.25 eV above r²SCAN's, whose gap is 1.06 eV with the supercell's settings. Unless it is said below, a deep level stays put while those edges move, so its depth changes by that edge's shift.", "With r²SCAN, VASP also relaxed the states that are stable or nearly so in a larger supercell, of 128 atoms whose images lie 16.0 Å apart, and corrected them likewise. That changed their energies by +0.05 eV at +1, +0.22 eV at 0, +0.11 eV at −1 and +0.08 eV at −2. In that cell they and the perfect crystal were last relaxed with four k-points in place of one, which by itself changed their energies by up to 0.11 eV. The results include those changes, while the structures and the relaxation that follows a capture are the first cell's. Any other charge takes the change of the nearest one that was repeated. Counting from the valence-band top, the first cell alone gave (+1/0) at 0.17 eV; (0/−1) at 0.99 eV. A still larger cell might move (+1/0), (0/−1) and the formation energy by up to as much again, either way.", "At a charge of +1, with two unpaired electrons and 79% of the atoms' spin on one Cr, it has 4 As at 2.43 Å, where Ga had 4 As at 2.46 Å. At a charge of 0, with three unpaired electrons and 84% of the atoms' spin on one Cr, it has 4 As at 2.45 Å, where Ga had 4 As at 2.46 Å. At a charge of −1, with four unpaired electrons and 88% of the atoms' spin on one Cr, it has 4 As at 2.47 Å, where Ga had 4 As at 2.46 Å.", "These energies put the crystal 2 meV per atom above its competing phases of other formulas, which is within the functional's error, so it is taken as level with them, which narrows the chemical potentials' range or fixes them.", "At a charge of −1 the defect can capture a hole from the valence-band top, which frees 0.88 eV. The atoms then move, by 1.6 amu^½ Å in mass-weighted distance, and give 0.09 eV to phonons, so the emission peaks at 0.79 eV. They relax too little within the cell for the phonons' energy to be told from noise, but by a classical estimate the band is 0.16 eV wide at half its height at 300 K. As it came, that energy is 24 meV, for a Huang–Rhys factor of 3.9, which is only for information. The two states' parabolas cross 1.7 eV up, which is the classical barrier to capture without light. Any error in HSE06's gap passes into these energies. This isn't the light of a transition within Cr's own d or f shells, which wasn't calculated. With so little relaxation the barrier can't be told from noise either. In our tests of an earlier version of this method in GaN, emission peaks were 0.15 to 0.9 eV too low, or 4 to 26% of its gap.", "Where Cr has a partly filled d or f shell, its levels are less sure, since r²SCAN misplaces such a shell.", "No formation energy is given at a charge of +3 or −3, where the spin that lay lowest in PBEsol had some of its charge in a band, so that the one that was kept may be an excited state.", "The chemical potentials rest on energies at 0 K in r²SCAN, by our DFT code, of the elements, the host and any competing phases, each relaxed within its symmetry and searched for lower magnetic states in small cells. Those phases were picked from lists of known and predicted crystals by earlier calculations and learned potentials' estimates, so one may have been missed. Unmeasured cells that seem to be only the host with a little of the guest weren't counted.", "The formation energy depends only on the difference between the two chemical potentials, and other pairs may give the same."], "on HSE06": ["Our DFT code then relaxed the perfect cell and eight of the defect's structures in HSE06, on the same lattice. The perfect cell's atoms hardly moved. The valence-band top and the gap of 1.48 eV are HSE06's by our DFT code for the crystal's own cell, whose atoms were relaxed likewise, but on a k-mesh and with its symmetry kept. That hardly changed the gap.", "At each structure's end our DFT code searched for a lower electronic state, with the net spin free. The atoms were held in that search, so it can miss a state that is lower only once they have moved. At a charge of −3 it found a state 1.72 eV lower, with a net moment of 4.0 μB, which isn't counted, since a carrier is in a band or a wide orbital there, which gains too much by exchange with itself in so small a cell.", "With r²SCAN, VASP also relaxed the states that are stable or nearly so in a larger supercell, of 128 atoms whose images lie 16.0 Å apart, and corrected them likewise. That changed their energies by +0.05 eV at +1, +0.22 eV at 0, +0.11 eV at −1 and +0.08 eV at −2. In that cell they and the perfect crystal were last relaxed with four k-points in place of one, which by itself changed their energies by up to 0.11 eV. HSE06 wasn't run in that cell, and its energies at those charges are given the same changes. A still larger cell might move a level by up to as much again, either way. Any other charge takes the change of the nearest one that was repeated.", "As the Fermi level rises through the gap, the defect's charge goes from +1 to 0, then −1. (+1/0) lies 0.16 eV above the valence-band top and 1.32 eV below the conduction-band bottom. (0/−1) lies 0.67 eV above the valence-band top and 0.82 eV below the conduction-band bottom.", "Counting from the valence-band top, the study from r²SCAN's energies, in the same gap, has (+1/0) at 0.34 eV; (0/−1) at 0.88 eV.", "At a charge of +1, with two unpaired electrons and 74% of the atoms' spin on one Cr, it has 4 As at 2.45 Å, where Ga had 4 As at 2.46 Å. At a charge of 0, with three unpaired electrons and 86% of the atoms' spin on one Cr, it has 4 As at 2.46 Å, where Ga had 4 As at 2.46 Å. At a charge of −1, with four unpaired electrons and 90% of the atoms' spin on one Cr, it has 4 As at 2.47 to 2.51 Å, where Ga had 4 As at 2.46 Å.", "In HSE06 some of the charge is in a band at a charge of +3, so that state is left out.", "The defect's own relaxation in HSE06 gained 0.02 eV at +1, 0.01 eV at 0, 0.01 eV at −1, 0.01 eV at −2 and 0.03 eV at −3.", "At a charge of 0 the defect can capture an electron from the conduction-band bottom, which frees 0.82 eV. The atoms then move, by 2.0 amu^½ Å in mass-weighted distance, and give 0.12 eV to phonons, so the emission peaks at 0.69 eV. By the forces that set off that motion, the phonons' mean energy is 24 meV, and so the Huang–Rhys factor is 5.1. That makes the band 0.13 eV wide at half its height in the cold, and 0.20 eV at 300 K. The two states' parabolas cross 0.97 eV up, which is the classical barrier to capture without light. Any error in HSE06's gap passes into these energies. Stiff modes rule the phonons' mean energy, so the Huang–Rhys factor is a lower bound. This isn't the light of a transition within Cr's own d or f shells, which wasn't calculated. This hybrid's light, as it's calculated here, wasn't checked against measurement.", "Where Cr has a partly filled d or f shell, its levels are less sure, since its starting structures and spins come from semilocal functionals, and a hybrid too can misplace such a shell."], "on DD-RSH-CAM": ["Our DFT code then relaxed the perfect cell and eight of the defect's structures in DD-RSH-CAM, on the same lattice. The perfect cell's atoms moved by up to 0.01 Å, which gained 0.00 eV, and the defect's structures were given the same moves beforehand. The valence-band top and the gap of 1.71 eV are DD-RSH-CAM's by our DFT code for the crystal's own cell, whose atoms were relaxed likewise, but on a k-mesh and with its symmetry kept. That hardly changed the gap. DD-RSH-CAM's share of exact exchange falls from 100% at short range to 9% at long range, which is the inverse of the crystal's electronic permittivity, and is half way between at 0.4 Å.", "A carrier is widely spread in the hybrid. In so small a cell such a hole's exchange with itself and the size correction tend to make its level too deep, and it may really be shallow. The levels beside a charge of +1 aren't settled.", "At each structure's end our DFT code searched for a lower electronic state, with the net spin free. The atoms were held in that search, so it can miss a state that is lower only once they have moved. For the states that count it found none more than 0.03 eV lower.", "With r²SCAN, VASP also relaxed the states that are stable or nearly so in a larger supercell, of 128 atoms whose images lie 16.0 Å apart, and corrected them likewise. That changed their energies by +0.05 eV at +1, +0.22 eV at 0, +0.11 eV at −1 and +0.08 eV at −2. In that cell they and the perfect crystal were last relaxed with four k-points in place of one, which by itself changed their energies by up to 0.11 eV. DD-RSH-CAM wasn't run in that cell, and its energies at those charges are given the same changes. A still larger cell might move a level by up to as much again, either way. Any other charge takes the change of the nearest one that was repeated.", "As the Fermi level rises through the gap, the defect's charge seems to go from +1 to 0, then −1. (+1/0) isn't settled, and came out 0.16 eV above the valence-band top and 1.55 eV below the conduction-band bottom. (0/−1) lies 0.46 eV above the valence-band top and 1.25 eV below the conduction-band bottom.", "Counting from the valence-band top, the study from r²SCAN's energies, in HSE06's gap of 1.5 eV, has (+1/0) at 0.34 eV; (0/−1) at 0.88 eV. That puts (+1/0) 1.15 eV and (0/−1) 0.60 eV below HSE06's conduction-band bottom.", "At a charge of +1, with two unpaired electrons and 70% of the atoms' spin on one Cr, it has 4 As at 2.48 to 2.51 Å, where Ga had 4 As at 2.46 Å. At a charge of 0, with three unpaired electrons and 85% of the atoms' spin on one Cr, it has 4 As at 2.48 Å, where Ga had 4 As at 2.46 Å. At a charge of −1, with four unpaired electrons and 93% of the atoms' spin on one Cr, it has 4 As at 2.49 to 2.53 Å, where Ga had 4 As at 2.46 Å.", "In DD-RSH-CAM some of the charge is in a band at a charge of +3 and −3, so those are left out.", "The defect's own relaxation in DD-RSH-CAM gained 0.11 eV at +1, 0.02 eV at 0, 0.04 eV at −1 and 0.01 eV at −2. At a charge of +1 a carrier has a wide orbital, which in so small a cell gains up to 0.15 eV too much by exchange with itself, so it may be bound that much less.", "At a charge of 0 the defect can capture an electron from the conduction-band bottom, which frees 1.25 eV. The atoms then move, by 2.1 amu^½ Å in mass-weighted distance, and give 0.13 eV to phonons, so the emission peaks at 1.11 eV. By the forces that set off that motion, the phonons' mean energy is 25 meV, and so the Huang–Rhys factor is 5.4. That makes the band 0.14 eV wide at half its height in the cold, and 0.20 eV at 300 K. The two states' parabolas cross 2.3 eV up, which is the classical barrier to capture without light. Any error in DD-RSH-CAM's gap passes into these energies. Stiff modes rule the phonons' mean energy, so the Huang–Rhys factor is a lower bound. This isn't the light of a transition within Cr's own d or f shells, which wasn't calculated. This hybrid's light, as it's calculated here, wasn't checked against measurement.", "Where Cr has a partly filled d or f shell, its levels are less sure, since its starting structures and spins come from semilocal functionals, and a hybrid too can misplace such a shell."]}, "run_times": ["HSE06 single point, with a search for lower states, in our DFT code, 2 runs (64 atoms): 649 to 2,786 s each on 8 vCPUs (Intel Xeon).", "HSE06 relaxation, with a search for lower states, in our DFT code, 10 runs (64 atoms): 321 to 4,339 s each on 8 vCPUs (Intel Xeon).", "HSE06 band edges of the host in our DFT code, 2 runs (16 atoms): 48 to 56 s each on 16 vCPUs (Intel Xeon).", "HSE06 relaxation of the host's own cell in our DFT code (16 atoms): 37 s on 16 vCPUs (Intel Xeon).", "DD-RSH-CAM single point, with a search for lower states, in our DFT code, 2 runs (64 atoms): 719 to 4,939 s each on 8 vCPUs (Intel Xeon).", "DD-RSH-CAM relaxation, with a search for lower states, in our DFT code, 9 runs (64 atoms): 286 to 4,382 s each on 8 vCPUs (AMD EPYC, Intel Xeon).", "DD-RSH-CAM band edges of the host in our DFT code, 2 runs (16 atoms): 64 to 87 s each on 16 vCPUs (AMD EPYC, Intel Xeon).", "DD-RSH-CAM relaxation of the host's own cell in our DFT code (16 atoms): 61 s on 8 vCPUs (AMD EPYC).", "HSE06 single point of a reference in our DFT code, 2 runs (2 to 4 atoms): 28 to 29 s each on 8 vCPUs (AMD EPYC).", "r²SCAN single point, with a search for lower states, in our DFT code, 4 runs (64 atoms): 157 to 519 s each on 8 vCPUs (Intel Xeon).", "r²SCAN single point of a reference in our DFT code, 2 runs (2 to 4 atoms): 5 to 8 s each on 8 vCPUs (AMD EPYC)."]}